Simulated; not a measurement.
{"formula": "Cs2LiGdAt6", "space_group": "Fm-3m", "property": "band gap", "method": {"name": "HSE06, without phonons or spin–orbit coupling, but for the values that name the coupling", "program": "dft", "known_error": "We have no test against measurement on compounds of At, and in our tests on ten ionic halides to which it gave 4 to 6 eV, HSE06 was 1.1 to 2.6 eV narrower than the measured band gap."}, "notes": ["Whether the gap is direct is judged in the zone of the magnetic cell, which is twice as large as the crystal's primitive cell and folds its bands.", "That is with the moments along c, and is only an estimate, since a magnet's band edges may be other states in the two methods.", "The remaining notes are on the crystal's structure and ground state.", "Nearly all the compounds of At from which the hull is built are copies of like elements' compounds, so a missing competing phase is likelier than usual.", "Spin–orbit coupling, left out unless a result names it, is strong in At. In our r²SCAN tests it raised four astatides' formation energies by 0.2 eV per At atom, lowered KAtF₄'s by as much, and narrowed the astatides' gaps by up to 0.9 eV.", "r²SCAN+rVV10 can choose the wrong magnetic order, or give one to a crystal that really has none."], "caution": "The crystal's structure or ground state is in some doubt; see the notes after the results.", "values": {"band_gap_eV": 3.33, "gap_type": "direct", "least_direct_gap_eV": 3.33, "band_gap_with_spin_orbit_eV": 2.71}, "structure": {"cell": {"a": 12.229}, "sites": [["Cs", "8c", 0.25, 0.25, 0.25], ["Li", "4a", 0, 0, 0], ["Gd", "4b", 0.5, 0.5, 0.5], ["At", "24e", 0.2459, 0, 0]], "relaxed_in": "r²SCAN+rVV10", "starting_structure": "a guess, made by putting other elements into another crystal's structure, with its cell estimated from like compounds, by learned potentials and a fit to DFT's volumes"}, "ground_state": {"method": "r²SCAN+rVV10", "program": "dft", "energy_above_hull_meV_per_atom": 11, "band_gap_eV": 2.12, "band_gap_with_spin_orbit_eV": 1.49, "magnetic_order": "antiferromagnetic", "kind_of_order_is_decided_in_this_method": false}, "notes_on_the_results": {"notes": ["The gap with spin–orbit coupling is HSE06's, less the 0.62 eV that the coupling takes from the gap in r²SCAN+rVV10 on this structure.", "The remaining notes are on the crystal's structure and ground state.", "The magnetic order is undecided, since the lowest states are too close to rank with confidence. The spins lie 8.6 Å or more apart and hardly couple, so they would be paramagnetic at all but the lowest temperatures.", "The ground state's band edges weren't searched for again with spin–orbit coupling, so its gap with that may be too wide."]}, "run_times": {"this_property": ["HSE06 single point with band energies (20 atoms, 8 k-points, bands at 3 k-points, spin-polarised): 73 s on 32 vCPUs (Intel Xeon)."]}}